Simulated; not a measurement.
{"material": "amorphous HfAl₂O₅", "defect": "Ti in place of Al", "method": "These results are calculated by density functional theory, in the hybrid HSE06 unless a key names another functional. The film is modelled by 6 periodic cells, with no surface, which were chosen from 8 for a low energy and a wide gap. First the learned potential PET-MAD-S 1.6 quenched them from the melt at about 70 K/ps, with springs to keep hot anions from pairing. r²SCAN then aged each by keeping whichever of over 100 local disturbances lowered it, and r²SCAN+rVV10 relaxed it to zero stress. Plain r²SCAN then relaxed its atoms once more. Each site is a random Al atom of a cell. The film only relaxes about the defect, and isn't melted or annealed with it, so an impurity that was there during growth may be bonded otherwise. Our plane-wave PAW DFT code relaxed each charge at fixed volume and spin, first in r²SCAN (500 eV) from distorted starts and from the neighbouring charges' structures, and then in HSE06 (450 eV) from the best of those, at the k-point (¼, ¼, ¼), with Γ too for the band edges. Spin–orbit coupling and zero-point motion are left out. Charged cells have Kumagai and Oba's correction, and vertical levels that of Gake et al., both in our own code, with the film's dielectric constants from perturbation theory in r²SCAN, at Γ in one to three of its cells.", "known_error": "In our tests, mostly on vacancies, H and main-group guests in oxides and nitrides, a site's thermodynamic level in HSE06 moved by 0.05 eV in VASP at the same structures (root mean square), by 0.2 in a cell four times as large, and by 0.2 with 60% more starts, which moved a mean of six sites by 0.1. Most hardly moved, and a few by 1 eV or more. Those starts moved HSE06's vertical levels by 0.4 eV, and formation energies in both HSE06 and r²SCAN by 0.2, apart from two sites in Si₃N₄. Where we compared them, HSE06's gaps of such cells lay from about 1.5 eV under measured ones (SiO₂ and AlN) to about 1 over (Nb₂O₅), so whether a level near an edge is in a real film's gap isn't settled.", "check_against_measurements": "In HSE06, eleven vertical levels in amorphous oxides were 0.9 eV from measured absorption, photoemission and detrapping energies (root mean square), which misses our bar of 0.6, though an absorption also has the attraction that these leave out. The error in a change was 1.2 eV, against 2.1 for predicting none. HSE06's thermodynamic levels in two silicate glasses failed against redox potentials in melts: under 80% of pairs were in order, and changes were worse than predicting none. A melt compensates each charge and these cells don't, and the errors follow the defect's charge, by about 1 eV for each unit.", "definitions": "A level is the Fermi level at which two relaxed charges are equal in energy, whatever barrier lies between them. A vertical level keeps the atoms of its first charge, and has no attraction between electron and hole. Each method's edges are its own highest filled and lowest empty levels of the same cell with nothing added. They can be tail states, and they and the film's own traps can lie on the miscoordinated atoms that a fast quench leaves. U is the level at which a charge gains an electron less that at which it loses one. It is given only at sites where every carrier is on or beside the defect, and the spin on the Ti changes in both steps with no bond between anions made or broken, so its mean needn't be the difference of the mean levels. A carrier counts as spread if under about half of it lies in a sphere of 15 atoms' volume. So small a cell can't hold a shallow, hydrogen-like state. A state with no unpaired electron is spin-restricted. Each method has its own state of each charge, which is the lowest that it found, except that one with a spread carrier has to be 0.7 eV lower to count, and one with a carrier trapped elsewhere 0.5 eV. Charges that weren't tried can be lower, as the film itself can trap further carriers. A bond is any contact within 0.45 Å of the covalent radii's sum that no third atom bridges at over 80°. Formation energies have the Fermi level at the method's own valence edge, and exchange atoms with ω-Ti and fcc Al. They leave out what the glass itself gained, where undoing the defect shows a gain. If the Ti held all the change, its formal valence would be the charge plus 3. An atom's spin or share is that in its Voronoi cell.", "charges_tried": ["+1", "0", "−1"], "site": "4 of 6", "place_angstrom": [4.8, 0.83, 2.6], "bonds_of_the_Al_that_was_there_in_r2scan": "O at 1.72, O at 1.76, O at 1.78, O at 1.81 Å", "the_host_cells_atoms_by_number_of_bonds_in_r2scan": {"Al": {"4": 11, "5": 14, "6": 3}, "Hf": {"5": 1, "6": 5, "7": 7, "8": 1}, "O": {"3": 56, "4": 14}}, "structure_before_relaxing_made_from_the_r2scan_host": {"lattice_angstrom": [[10.934, -0.14, -0.253], [-0.141, 10.723, 0.307], [-0.256, 0.307, 10.741]], "positions_angstrom": {"Al1": [0.9, 2.64, 5.91], "Al2": [6.84, 1.38, 4.79], "Al3": [3.0, 7.56, 7.32], "Al4": [10.13, 5.94, 3.9], "Al5": [8.46, 6.09, 8.1], "Al6": [3.9, 10.09, 0.85], "Al7": [1.89, 6.0, 2.63], "Al8": [7.35, 5.9, 5.12], "Al9": [3.39, 3.3, 1.44], "Al10": [8.33, 7.01, 1.86], "Al11": [2.04, 9.38, 3.43], "Al12": [5.08, 3.22, 9.23], "Al13": [4.95, 5.26, 10.71], "Al14": [5.94, 6.22, 2.27], "Al15": [8.97, 0.22, 1.01], "Al16": [9.82, 8.04, 5.86], "Al17": [10.55, 1.04, 7.69], "Al18": [1.89, 9.73, 9.58], "Al19": [10.2, 8.96, 8.16], "Al20": [4.28, 7.53, 0.59], "Al21": [3.01, 4.69, 5.43], "Al22": [5.06, 3.91, 3.64], "Al23": [5.84, 6.25, 7.98], "Al24": [6.7, 0.94, -0.03], "Al25": [0.56, 5.75, 6.93], "Al26": [4.24, 2.04, 6.36], "Al27": [8.37, 3.32, 3.87], "Hf28": [4.0, 7.22, 4.4], "Hf29": [5.2, 9.39, 6.72], "Hf30": [0.33, 3.38, 2.32], "Hf31": [2.12, 2.41, 9.11], "Hf32": [7.44, 0.82, 7.65], "Hf33": [1.56, 6.05, 10.22], "Hf34": [10.25, 0.5, 3.95], "Hf35": [8.27, 3.82, 0.59], "Hf36": [10.69, 8.16, 0.79], "Hf37": [6.69, 8.68, 10.14], "Hf38": [0.94, 0.61, 0.81], "Hf39": [10.09, 3.58, 8.93], "Hf40": [7.44, 9.19, 4.22], "Hf41": [1.86, 10.45, 6.56], "O42": [3.47, 10.21, 2.67], "O43": [1.66, 6.58, 8.1], "O44": [9.22, 10.41, 8.23], "O45": [0.13, 1.85, 9.86], "O46": [1.21, 11.11, 8.51], "O47": [4.93, 4.64, 1.82], "O48": [6.63, 3.05, 3.89], "O49": [6.11, 0.31, 3.58], "O50": [8.25, 7.4, 5.01], "O51": [1.39, 4.44, 6.02], "O52": [7.1, 5.65, 6.84], "O53": [1.16, 10.37, 4.58], "O54": [1.91, 2.19, 1.54], "O55": [6.97, 10.4, 6.09], "O56": [7.01, 7.81, 2.64], "O57": [2.44, 1.8, 5.98], "O58": [3.19, 5.27, 3.77], "O59": [5.22, 0.73, 0.87], "O60": [6.11, 3.84, 10.69], "O61": [9.22, 3.45, 2.39], "O62": [10.06, 10.07, 0.39], "O63": [6.19, 1.78, 9.06], "O64": [8.75, 7.68, 0.3], "O65": [9.27, 7.61, 7.56], "O66": [0.29, 8.8, 9.83], "O67": [1.02, 6.71, 1.07], "O68": [3.43, 6.35, 10.47], "O69": [-0.01, 1.0, 6.14], "O70": [8.74, 4.92, 4.53], "O71": [2.76, 9.15, 8.17], "O72": [6.19, 1.91, 6.39], "O73": [0.29, 9.06, 6.97], "O74": [4.41, 7.23, 2.35], "O75": [7.53, 10.19, 0.2], "O76": [0.53, 2.8, 7.7], "O77": [6.3, 9.81, 8.47], "O78": [2.5, 0.6, 10.35], "O79": [4.18, 0.24, 6.24], "O80": [8.42, 4.79, 9.39], "O81": [3.49, 6.19, 6.14], "O82": [5.21, 9.02, 0.2], "O83": [3.61, 3.36, 10.44], "O84": [7.11, 7.07, 8.9], "O85": [5.04, 4.98, 8.83], "O86": [10.49, 1.15, 1.88], "O87": [10.36, 3.62, 0.23], "O88": [-0.1, 6.77, 5.61], "O89": [3.15, 8.67, 5.77], "O90": [0.32, 2.59, 4.22], "O91": [8.98, 2.14, 7.96], "O92": [8.61, 1.71, 4.59], "O93": [10.08, 5.15, 7.61], "O94": [7.62, 5.42, 1.79], "O95": [0.99, 9.52, 2.05], "O96": [8.11, 1.76, 0.65], "O97": [5.64, 8.34, 5.02], "O98": [4.2, 2.47, 2.83], "O99": [4.32, 3.54, 5.32], "O100": [2.15, 4.62, 1.44], "O101": [9.31, 9.54, 5.07], "O102": [4.77, 7.62, 7.74], "O103": [9.88, 7.18, 2.62], "O104": [5.92, 6.62, 0.36], "O105": [5.86, 5.68, 4.08], "O106": [2.15, 7.62, 3.52], "O107": [1.23, 4.25, 9.55], "O108": [3.85, 2.57, 8.04], "O109": [8.52, 10.3, 2.91], "O110": [0.46, 5.19, 3.32], "O111": [2.63, 8.92, 11.02], "Ti112": [4.8, 0.83, 2.6]}}, "gap_in_hse06_ev": 5.54, "gap_in_r2scan_ev": 4.41, "levels": [{"charges": "+1/0", "above_valence_edge_in_hse06_ev": 3.26, "below_conduction_edge_in_hse06_ev": 2.27, "above_valence_edge_in_r2scan_ev": 2.76}, {"charges": "0/−1", "above_valence_edge_in_hse06_ev": 5.44, "below_conduction_edge_in_hse06_ev": 0.1, "above_valence_edge_in_r2scan_ev": 4.6}], "vertical_levels": [{"from_charge": "+1", "to_charge": "0", "above_valence_edge_in_hse06_ev": 4.81, "below_conduction_edge_in_hse06_ev": 0.73}, {"from_charge": "0", "to_charge": "+1", "above_valence_edge_in_hse06_ev": 1.83, "below_conduction_edge_in_hse06_ev": 3.71}, {"from_charge": "−1", "to_charge": "0", "above_valence_edge_in_hse06_ev": 4.12, "below_conduction_edge_in_hse06_ev": 1.41}], "u_by_charge_in_hse06_ev": {"0": 2.18}, "states_in_hse06": [{"charge": "+1", "unpaired_electrons": 0, "lowest_of_the_charges_tried_at_fermi_levels": "below 3.26 eV", "formation_energy_in_r2scan_ev": -2.07, "correction_included_in_hse06_ev": 0.26, "bonds_of_the_added_Ti": "O at 1.79, O at 1.84, O at 1.89, O at 1.91, O at 2.19 Å", "unpaired_electrons_tried_in_either_method": [0], "starts": {"HSE06": 1, "r²SCAN": 7}, "largest_force_ev_per_angstrom": 0.039, "relaxed_positions_of_atoms_that_moved_over_0.15_angstrom": {"Al3": [3.12, 7.4, 7.12], "Al6": [4.12, 10.32, 1.02], "Al11": [1.96, 9.26, 3.34], "Al18": [2.45, 9.98, 9.32], "Al20": [4.15, 7.43, 0.44], "Al24": [6.72, 1.09, 0.09], "Hf29": [5.09, 9.58, 6.71], "Hf31": [2.14, 2.77, 9.38], "Hf32": [7.49, 0.76, 7.78], "Hf33": [1.47, 6.56, 9.99], "Hf36": [10.65, 8.01, 0.74], "Hf38": [1.0, 0.48, 0.7], "Hf41": [1.68, 10.37, 6.46], "O43": [1.7, 6.69, 7.84], "O45": [0.26, 1.81, 9.79], "O46": [0.89, 10.49, 8.64], "O49": [6.44, 0.35, 3.45], "O53": [1.1, 10.3, 4.45], "O54": [2.09, 2.12, 1.06], "O57": [2.49, 1.64, 6.06], "O59": [5.31, 0.89, 1.11], "O64": [8.62, 7.75, 0.35], "O66": [-0.1, 8.06, 9.81], "O67": [1.15, 6.66, 1.17], "O68": [3.29, 6.13, 10.63], "O71": [3.37, 10.2, 7.84], "O72": [6.14, 1.84, 6.56], "O73": [0.31, 8.93, 6.86], "O76": [0.67, 2.74, 7.74], "O78": [2.72, 0.44, 10.33], "O79": [4.52, 0.54, 5.08], "O80": [8.51, 4.9, 9.42], "O81": [3.74, 6.16, 6.08], "O82": [4.98, 9.02, 0.26], "O83": [3.76, 3.53, 10.48], "O86": [10.68, 1.08, 1.85], "O95": [1.21, 9.34, 1.78], "O98": [4.11, 2.48, 2.96], "O100": [2.11, 4.36, 1.81], "O107": [1.21, 4.53, 9.55], "O109": [8.67, 10.25, 2.87], "O111": [2.58, 8.38, 10.03], "Ti112": [4.72, 0.77, 3.22]}}, {"charge": "0", "unpaired_electrons": 1, "carriers": "on or beside the defect", "lowest_of_the_charges_tried_at_fermi_levels": "above 3.26 eV and below 5.44 eV", "formation_energy_in_r2scan_ev": 0.69, "bonds_of_the_added_Ti": "O at 1.87, O at 1.90, O at 2.04, O at 2.10, O at 2.20 Å", "atoms_with_most_spin": [{"atom": "Ti112", "spin": 0.9}], "unpaired_electrons_tried_in_either_method": [1], "starts": {"HSE06": 1, "r²SCAN": 10}, "largest_force_ev_per_angstrom": 0.038, "relaxed_positions_of_atoms_that_moved_over_0.15_angstrom": {"Al2": [6.78, 1.27, 4.95], "Al3": [3.12, 7.43, 7.13], "Al4": [9.98, 5.88, 3.87], "Al6": [4.1, 10.33, 1.05], "Al18": [2.42, 9.96, 9.34], "Al20": [4.14, 7.44, 0.46], "Al24": [6.73, 1.08, 0.08], "Hf29": [5.1, 9.59, 6.71], "Hf31": [2.14, 2.76, 9.4], "Hf33": [1.45, 6.56, 10.0], "Hf36": [10.62, 8.02, 0.74], "Hf38": [1.0, 0.49, 0.71], "Hf41": [1.68, 10.36, 6.47], "O43": [1.7, 6.7, 7.85], "O46": [0.87, 10.48, 8.65], "O48": [6.49, 2.91, 3.9], "O49": [6.5, 0.19, 3.48], "O50": [8.28, 7.34, 4.87], "O54": [2.07, 2.17, 0.97], "O57": [2.51, 1.62, 6.05], "O59": [5.31, 0.92, 1.07], "O64": [8.6, 7.76, 0.34], "O66": [-0.12, 8.06, 9.81], "O68": [3.28, 6.14, 10.63], "O70": [8.61, 4.84, 4.53], "O71": [3.32, 10.12, 7.85], "O72": [6.29, 1.97, 6.58], "O73": [0.31, 8.92, 6.86], "O76": [0.7, 2.73, 7.75], "O78": [2.71, 0.44, 10.34], "O79": [4.7, 0.58, 5.28], "O80": [8.51, 4.91, 9.41], "O81": [3.74, 6.18, 6.09], "O82": [4.96, 9.03, 0.26], "O83": [3.75, 3.55, 10.47], "O86": [10.7, 1.09, 1.86], "O95": [1.15, 9.35, 1.8], "O98": [3.97, 2.58, 2.95], "O100": [2.05, 4.4, 1.81], "O102": [4.7, 7.74, 7.84], "O107": [1.2, 4.54, 9.54], "O109": [8.74, 10.18, 2.85], "O111": [2.54, 8.39, 10.09], "Ti112": [4.8, 0.89, 3.11]}}, {"charge": "−1", "unpaired_electrons": 2, "carriers": "on or beside the defect", "lowest_of_the_charges_tried_at_fermi_levels": "above 5.44 eV", "formation_energy_in_r2scan_ev": 5.29, "correction_included_in_hse06_ev": 0.03, "bonds_of_the_added_Ti": "O at 1.99, O at 2.01, O at 2.12, O at 2.26, O at 2.27 Å", "atoms_with_most_spin": [{"atom": "Ti112", "spin": 1.67}], "other_minima": [{"uncorrected_energy_over_this_in_hse06_ev": -0.24, "unpaired_electrons": 2, "carriers": "some trapped elsewhere in the film"}], "unpaired_electrons_tried_in_either_method": [0, 2], "starts": {"HSE06": 2, "r²SCAN": 15}, "largest_force_ev_per_angstrom": 0.026, "relaxed_positions_of_atoms_that_moved_over_0.15_angstrom": {"Al2": [6.83, 1.24, 4.91], "Al3": [3.12, 7.44, 7.15], "Al4": [9.94, 5.92, 3.9], "Al6": [4.11, 10.36, 1.1], "Al7": [1.79, 5.94, 2.75], "Al11": [1.96, 9.28, 3.33], "Al18": [2.39, 9.96, 9.39], "Al20": [4.13, 7.46, 0.48], "Al24": [6.72, 1.07, 0.07], "Hf29": [5.12, 9.56, 6.72], "Hf31": [2.14, 2.78, 9.41], "Hf33": [1.44, 6.57, 10.03], "Hf36": [10.6, 8.05, 0.74], "Hf37": [6.55, 8.72, 10.16], "Hf38": [1.0, 0.51, 0.71], "Hf41": [1.72, 10.38, 6.48], "O42": [3.45, 10.01, 2.72], "O43": [1.7, 6.71, 7.87], "O46": [0.86, 10.5, 8.67], "O48": [6.5, 2.9, 3.88], "O49": [6.56, 0.15, 3.49], "O50": [8.33, 7.3, 4.83], "O54": [2.04, 2.21, 0.93], "O57": [2.5, 1.65, 6.08], "O59": [5.29, 0.98, 1.01], "O64": [8.58, 7.78, 0.34], "O66": [-0.14, 8.07, 9.81], "O68": [3.27, 6.17, 10.62], "O70": [8.6, 4.82, 4.54], "O71": [3.28, 10.01, 7.9], "O72": [6.3, 1.97, 6.53], "O73": [0.32, 8.94, 6.86], "O76": [0.7, 2.75, 7.76], "O77": [6.19, 9.89, 8.54], "O78": [2.69, 0.45, 10.37], "O79": [4.61, 0.49, 5.43], "O80": [8.51, 4.92, 9.41], "O81": [3.74, 6.18, 6.11], "O82": [4.95, 9.05, 0.27], "O83": [3.74, 3.59, 10.47], "O86": [10.71, 1.11, 1.87], "O95": [1.08, 9.37, 1.84], "O98": [3.89, 2.69, 2.96], "O100": [2.02, 4.45, 1.79], "O102": [4.69, 7.72, 7.88], "O104": [5.8, 6.65, 0.28], "O107": [1.19, 4.55, 9.54], "O109": [8.8, 10.15, 2.83], "O110": [0.31, 5.16, 3.4], "O111": [2.49, 8.41, 10.17], "Ti112": [4.72, 0.89, 3.21]}}]}